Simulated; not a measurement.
{"formula": "Ba3SrSn2", "space_group": "Ibam", "property": "phonon spectrum", "method": {"name": "harmonic phonons by finite displacements in r²SCAN", "program": "The DFT code for the forces and phonopy 4.13 for the interpolation, with our own scripts for the force constants and sums", "known_error": "In our tests of r²SCAN on insulators without moments, the highest optical frequency at Γ, without any longitudinal shift, was typically 1.3% from the measured one (91 crystals) and the entropy at 298 K 1.2% (62), with nine in ten within about 6 and 4%, but one soft polar mode was 30% too low."}, "notes": ["The force constants are from frozen waves at 5 distinct wavevectors, on a superlattice that is at least 15 Å across. The softest waves were calculated again with more k-points.", "The sums over the modes are given whether or not the crystal survives to each temperature, and leave out anharmonicity and thermal expansion.", "An instability between the calculated wavevectors could be missed, as could a weak one to a uniform strain.", "The Debye temperature is that of a Debye spectrum with the same mean frequency, and can lie far from the usual one, which rests on the sound waves.", "The dispersion's lines are in the reciprocal axes of the conventional cell, and run from Γ up to the wave that doubles the primitive cell. A point with * is interpolated, which is least sure for the lowest branches, and can make a real mode imaginary. Without the LO–TO splitting, its longitudinal modes may be too low at ζ = 0, and any interpolated point is less sure.", "Wavevectors q are in the reciprocal axes of the conventional cell. After ≡ comes the shortest equivalent one.", "The values leave out spin–orbit coupling.", "The remaining notes are on the crystal's structure and ground state.", "The ground state's two gaps alone don't show whether spin–orbit coupling has inverted the bands."], "caution": "Some of these results are doubtful; see the notes after them.", "structure": {"cell": {"a": 7.853, "b": 17.577, "c": 7.721}, "sites": [["Ba", "4a", 0, 0, 0.25], ["Ba", "8j", 0.2313, 0.3152, 0], ["Sr", "4b", 0.5, 0, 0.25], ["Sn", "8j", 0.2376, 0.6201, 0]], "relaxed_in": "r²SCAN", "starting_structure": "a calculated one from the Alexandria database"}, "values": {"has_imaginary_modes": false, "highest_frequency_cm-1": 141, "optical_frequencies_at_gamma_cm-1": [34, 34, 34, 34, 42, 43, 45, 51, 54, 56, 59, 61, 68, 68, 68, 72, 75, 79, 86, 89, 98, 100, 102, 102, 102, 107, 108, 113, 113, 116, 118, 125, 137], "frequencies_at_zone_boundary_cm-1": {"q = (0, 0, 1) ≡ (0, 1, 0)": [17, 19, 23, 24, 26, 27, 54, 55, 56, 57, 58, 58, 59, 65, 65, 66, 66, 67, 68, 68, 72, 78, 88, 88, 88, 90, 99, 100, 103, 103, 114, 117, 129, 134, 134, 141], "q = (1/2, 1/2, 0)": [26, 27, 28, 28, 38, 39, 41, 44, 45, 53, 57, 57, 60, 61, 69, 71, 73, 73, 75, 75, 76, 79, 88, 90, 94, 99, 101, 105, 106, 106, 112, 117, 118, 118, 129, 140], "q = (0, 1/2, 1/2)": [28, 28, 32, 32, 40, 40, 41, 41, 50, 50, 57, 57, 61, 61, 70, 70, 72, 72, 75, 75, 77, 77, 89, 89, 97, 97, 100, 100, 110, 110, 115, 115, 122, 122, 129, 129], "q = (1/2, 0, 1/2)": [35, 35, 39, 39, 42, 42, 45, 45, 49, 49, 52, 52, 54, 54, 59, 59, 74, 74, 82, 82, 85, 85, 93, 93, 100, 100, 106, 106, 109, 109, 114, 114, 119, 119, 123, 123]}, "dispersion_cm-1": {"(ζ, 0, 0)": {"ζ = 0": [0, 0, 0, 34, 34, 34, 34, 42, 43, 45, 51, 54, 56, 59, 61, 67, 68, 69, 72, 75, 79, 86, 89, 98, 100, 102, 102, 102, 107, 108, 113, 113, 116, 118, 125, 137], "ζ = 1/2*": [25, 27, 29, 30, 38, 39, 41, 44, 44, 55, 57, 57, 58, 63, 66, 69, 73, 75, 75, 76, 79, 79, 86, 94, 94, 99, 101, 103, 105, 107, 112, 113, 119, 123, 128, 140], "ζ = 1": [17, 19, 23, 24, 26, 27, 54, 55, 56, 57, 58, 58, 59, 65, 65, 66, 66, 67, 68, 68, 72, 78, 88, 88, 88, 90, 99, 100, 103, 103, 114, 117, 129, 134, 134, 141]}, "(0, ζ, 0)": {"ζ = 0": [0, 0, 0, 34, 34, 34, 34, 42, 43, 45, 51, 54, 56, 59, 61, 67, 68, 69, 72, 75, 79, 86, 89, 98, 100, 102, 102, 102, 107, 108, 113, 113, 116, 118, 125, 137], "ζ = 1/2*": [14, 14, 24, 25, 29, 31, 32, 50, 51, 53, 56, 56, 58, 58, 63, 67, 68, 68, 70, 73, 78, 86, 87, 90, 95, 97, 100, 102, 103, 103, 114, 118, 120, 129, 131, 139], "ζ = 1": [17, 19, 23, 24, 26, 27, 54, 55, 56, 57, 58, 58, 59, 65, 65, 66, 66, 67, 68, 68, 72, 78, 88, 88, 88, 90, 99, 100, 103, 103, 114, 117, 129, 134, 134, 141]}, "(0, 0, ζ)": {"ζ = 0": [0, 0, 0, 34, 34, 34, 34, 42, 43, 45, 51, 54, 56, 59, 61, 67, 68, 69, 72, 75, 79, 86, 89, 98, 100, 102, 102, 102, 107, 108, 113, 113, 116, 118, 125, 137], "ζ = 1/2*": [26, 30, 33, 34, 37, 41, 41, 42, 45, 53, 57, 57, 61, 63, 67, 69, 71, 74, 76, 76, 77, 77, 87, 95, 96, 97, 99, 100, 104, 109, 116, 118, 122, 127, 127, 128], "ζ = 1": [17, 19, 23, 24, 26, 27, 54, 55, 56, 57, 58, 58, 59, 65, 65, 66, 66, 67, 68, 68, 72, 78, 88, 88, 88, 90, 99, 100, 103, 103, 114, 117, 129, 134, 134, 141]}}, "density_of_states": {"bin_width_cm-1": 10, "percent_of_modes": [0, 1, 5, 9, 9, 13, 7, 13, 6, 8, 11, 8, 6, 2, 0]}, "mean_frequency_cm-1": 75, "mean_frequency_by_element_cm-1": {"Ba": 64, "Sr": 99, "Sn": 81}, "debye_temperature_of_the_mean_frequency_K": 145, "widest_gap_cm-1": 0, "zero_point_energy_meV_per_atom": 14.0, "vibrational_free_energy_meV_per_atom": {"50 K": 11, "100 K": 1, "200 K": -36, "298 K": -85, "600 K": -281, "1000 K": -600}, "vibrational_entropy_J_per_K_mol_atoms": {"50 K": 12.9, "100 K": 26.8, "200 K": 43.1, "298 K": 52.8, "600 K": 70.2, "1000 K": 82.9}, "isochoric_heat_capacity_J_per_K_mol_atoms": {"50 K": 16.9, "100 K": 22.3, "200 K": 24.2, "298 K": 24.6, "600 K": 24.9, "1000 K": 24.9}, "isochoric_specific_heat_at_298_K_J_per_g_K": 0.2, "mean_on_site_force_constant_N_per_m": {"Ba": 39, "Sr": 55, "Sn": 52}, "rms_displacement_along_one_axis_at_298_K_Å": {"Ba": 0.16, "Sr": 0.127, "Sn": 0.132}, "rms_displacement_along_one_axis_at_0_K_Å": {"Ba": 0.049, "Sr": 0.048, "Sn": 0.046}, "rms_displacement_by_axis_at_298_K_Å": {"Ba": {"a": 0.174, "b": 0.133, "c": 0.171}, "Sr": {"a": 0.125, "b": 0.136, "c": 0.118}, "Sn": {"a": 0.139, "b": 0.118, "c": 0.138}}}, "ground_state": {"method": "r²SCAN", "program": "dft", "energy_above_hull_meV_per_atom": 66, "magnetic_order": "none"}, "notes_on_the_results": {"notes": ["With so small a gap the electrons are smeared by 0.15 eV, as a metal's are, which can put some of them across it.", "The band gap in r²SCAN is too small for Born charges, so the LO–TO splitting is left out near Γ, and the top of each band of modes may be too low. So may the highest frequency, and any gap between the bands may be too wide or not be real.", "The zone's boundary is listed only where a wave doubles the cell. The softest mode there has 88% of its kinetic energy on Ba, and moves the atoms mostly along c. Ba moves furthest.", "The spectrum has no gap wider than 6 cm⁻¹.", "The remaining notes are on the crystal's structure and ground state.", "In r²SCAN, a gap as narrow as this crystal's is often half the real one, or less."]}, "run_times": {"this_property": ["r²SCAN single point (12 atoms, 128 k-points): 44 s on 4 vCPUs (AMD EPYC).", "r²SCAN single point, 55 runs: from 13 s (12 atoms, 288 k-points) to 3.5 min (24 atoms, 64 k-points) on 16 vCPUs, summing to 68 min.", "phonopy, phonon spectrum and thermal properties from given force constants (12 atoms): 2 s on 4 vCPUs (AMD EPYC).", "phonopy, phonon density of states from given force constants (12 atoms): 2 s on 4 vCPUs (AMD EPYC).", "phonopy, phonon dispersion from given force constants (12 atoms): 1 s on 4 vCPUs (AMD EPYC).", "Together these used 18 vCPU-hours."]}}